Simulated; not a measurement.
{"case": "Ga in place of Ge at the interface of PtGe₂(100) on Ge(001)", "method": "The results below are calculated by density functional theory, and not measured. Each follows the name of its functional. The learned potential PET-MAD relaxed 270 starting structures. From its lowest and displacements of the best, r²SCAN in our DFT code (PAW, 500 eV, Gaussian smearing of 0.1 eV) relaxed 25 to 0.02 eV/Å on a shifted 3×3 k-mesh, and gave the listed sites' values on 5×5. The slab has a dipole correction. Its two ends are held, at the distance that PET-MAD's relaxation or else the clean cell gave, unless r²SCAN's stress across it was over 0.3 GPa and so reset that. HSE06, also in our DFT code, ran on the whole cell at r²SCAN's structures. Its value is its difference from r²SCAN on 2×2, added to r²SCAN's. Taking that on 2×2 with another shift instead moves the energies and shifts that are given by up to 0.07 eV. For 4 of HSE06's sites our DFT code warned that a state with a gap or unpaired electrons might lie lower, which wasn't pursued. Band edges are the bulk crystal's in the same functional, placed in the cell by the potential at its atoms. For the lower density, only each region's lowest site, and any undistorted rival of a distorted one, were relaxed again by r²SCAN in a wider cell, with spin where they had it and values on 3×3. The meshes leave a change of under about 0.03 eV between the densities unresolved. A site has spin only where a moment is given. Nothing has spin–orbit coupling.", "check_against_measurements": "This method failed its check against measurements: r²SCAN missed 14 segregation and partition energies at silicides and germanides by 0.46 eV (root mean square), against 0.28 eV for guessing zero, though nearly all of those rest on one study each and about half weren't at equilibrium. Its shifts at the lowest site missed 22 measured changes in the effective barrier, mostly at unknown densities of dopant, by 0.26 eV, against 0.29 eV for guessing no change, and had the right sign for only 11 of the 15 that were 0.1 eV or more. No measurement tested the segregation energy from the semiconductor's interior, which site is lowest, the barriers themselves, or any value in HSE06 or at the lower density.", "numerical_checks": "In 24 cases at contacts, r²SCAN single points in VASP came within 0.08 eV of our DFT code's for one segregation energy each and any shift, and a finer k-mesh moved those by up to 0.04 eV. A longer search found no lower site for that energy but for a form of Se in Si that only a dense sheet can take. A slab thinner by a fifth moved four dopants' energies at one contact by up to 0.07 eV from the semiconductor's interior and 0.13 eV from the metal's.", "limits": "This is one ordered interface at 0 K, with one dopant atom in each cell. It has no steps, dislocations, vacancies, clusters or second phases, which can dominate a real sample, and nothing tests whether so much of the dopant would dissolve.", "interface": "Calculated figures here are r²SCAN's, unless another method is named. PtGe₂ (CaCl₂ type, space group Pnnm, with a = 6.22, b = 5.76 and c = 2.97 Å before straining) is laid with its (100) face on Ge(001), and its [0 1 0] direction along the semiconductor's [1 0 0]. The semiconductor has r²SCAN's own lattice, and the contact is strained to fit it, by −1.5% along that direction and −4.4% across it. That leaves it under a mean compression of 4.5 GPa, which a relaxed film lacks. That stress raises a dopant's energy inside the contact by about 0.14 eV for each 5 Å³ that it adds, and does the opposite for one that shrinks the crystal. This orientation was picked because it fits a small cell, and needn't be the one in which a real film grows. The Ge ends in a plane of 4 Ge, with 2 bonds between those atoms. The next plane has 3 Ge, and the one over it 3 Pt and 1 Ge. At the interface, 1 Ge lies off the contact's own sites, and is counted with it. The bonds from the semiconductor to the contact, up to 1.2 times the sum of the covalent radii, are 2 Ge–Pt of 2.55 to 2.57 Å and 2 Ge–Ge of 2.43 to 2.45 Å. The contact lacks 1 Pt, whose site 1.7 Å over the boundary is empty. The slab has 30 Å of the semiconductor under 14 Å of the contact. The contact's far face is held on the strained crystal's sites, and is bare. Hydrogen closes every bond of the semiconductor's far face. In r²SCAN the Fermi level lies in or close to the valence band, so carriers bend the bands, by 0.16 eV between a depth of 8 Å and where the barrier is read. The learned potential PET-MAD searched over where each crystal ends and how the two lie, with single atoms of Pt and Ge added or removed, and r²SCAN relaxed 10 of its lowest structures. The lowest of those was taken. Short anneals with that potential then found no lower arrangement of the same atoms. The search may have missed a lower structure, and kept only abrupt ones, so any mixing or further reaction of the two crystals is left out. The structure wasn't compared with a measured one.", "definitions": "The segregation energy is that of the cell with Ga on the lowest site found at the interface, less that with it on the lowest found in one side's interior, both in place of Ge. It is negative where the dopant prefers the interface, which reaches from about 3.9 Å under the boundary to 3.2 Å over it. The boundary is the height at which Ge, below, meets PtGe₂. The energies in sites count from that lowest site at the interface. Every cell is neutral and has one dopant, so in an interior too the dopants form a sheet. Its carriers can pass to the other side, 1 to 2 nm away, so that reference isn't a bulk crystal's at a set Fermi level. The shift is the doped cell's barrier for electrons less the clean cell's, from the electrostatic potential at the deep atoms of each side, so that it includes any band bending in the first 1 to 2 nm. The barrier for holes changes by as much the other way. A barrier lies between the Fermi level and a band edge of bulk Ge, and is negative where the Fermi level is in that band. Ga was also tried in place of Pt or as an interstitial, with DFT only where the potential put that near the lowest. Sites that replace different atoms are compared at the chemical potentials that the crystals Ge and PtGe₂ set.", "warnings": ["HSE06 had a coarse k-mesh here, on which other contacts' shifts were up to about 0.1 eV off.", "Some of these results are doubtful; see the notes after them."], "dopant_density_in_1e14_per_cm2": 1.55, "segregation_energy_eV": {"from the interior of Ge": {"r2SCAN": -0.59, "HSE06": -0.78}, "from the interior of PtGe₂": {"r2SCAN": -0.16, "HSE06": -0.19}}, "electron_barrier_shift_eV": {"r2SCAN": 0.0, "HSE06": 0.04}, "lowest_site_at_the_interface": {"relaxed_in": "r2SCAN", "place": "the first atomic layer of PtGe₂", "sort": "in place of Ge", "height_over_the_boundary_A": 1.1, "neighbours": "2 Ge at 2.46 to 2.70 Å and 2 Pt at 2.47 to 2.53 Å", "replaces_atom": 115}, "partition_energy_eV": {"inside PtGe₂ less inside Ge": {"r2SCAN": -0.43, "HSE06": -0.59}}, "barriers_eV": {"r2SCAN": {"clean": {"for electrons": 0.48, "for holes": -0.13}, "doped": {"for electrons": 0.48, "for holes": -0.13}}, "HSE06": {"clean": {"for electrons": 0.81, "for holes": -0.06}, "doped": {"for electrons": 0.85, "for holes": -0.1}}}, "at_a_lower_density_in_r2SCAN": {"dopant_density_in_1e14_per_cm2": 0.78, "segregation_energy_eV": {"from the interior of Ge": -0.49, "from the interior of PtGe₂": -0.16}, "electron_barrier_shift_eV": 0.0, "neighbours_at_the_interface": "2 Ge at 2.45 to 2.72 Å and 2 Pt at 2.48 to 2.52 Å"}, "sites": [{"relaxed_in": "r2SCAN", "place": "the interior of Ge", "sort": "in place of Ge", "height_over_the_boundary_A": -16.5, "neighbours": "4 Ge at 2.42 to 2.43 Å", "replaces_atom": 40, "counts_as_the_interface": false, "energy_eV": {"r2SCAN": 0.59, "HSE06": 0.78}}, {"relaxed_in": "r2SCAN", "place": "the seventh atomic layer of Ge", "sort": "in place of Ge", "height_over_the_boundary_A": -9.4, "neighbours": "4 Ge at 2.42 to 2.43 Å", "replaces_atom": 45, "counts_as_the_interface": false, "energy_eV": {"r2SCAN": 0.64}}, {"relaxed_in": "r2SCAN", "place": "the third atomic layer of Ge", "sort": "in place of Ge", "height_over_the_boundary_A": -3.7, "neighbours": "4 Ge at 2.44 to 2.47 Å", "replaces_atom": 82, "counts_as_the_interface": true, "energy_eV": {"r2SCAN": 0.67, "HSE06": 0.81}, "electron_barrier_shift_eV": {"r2SCAN": -0.03, "HSE06": 0.02}}, {"relaxed_in": "r2SCAN", "place": "the first atomic layer of Ge", "sort": "in place of Ge", "height_over_the_boundary_A": -0.8, "neighbours": "3 Ge at 2.52 to 2.63 Å and 1 Pt at 2.56 Å", "replaces_atom": 78, "counts_as_the_interface": true, "energy_eV": {"r2SCAN": 0.52}, "electron_barrier_shift_eV": {"r2SCAN": -0.02}}, {"relaxed_in": "r2SCAN", "place": "the first atomic layer of PtGe₂", "sort": "in place of Ge", "height_over_the_boundary_A": 1.1, "neighbours": "2 Ge at 2.46 to 2.70 Å and 2 Pt at 2.47 to 2.53 Å", "replaces_atom": 115, "counts_as_the_interface": true, "energy_eV": {"r2SCAN": 0.0, "HSE06": 0.0}, "electron_barrier_shift_eV": {"r2SCAN": 0.0, "HSE06": 0.04}}, {"relaxed_in": "r2SCAN", "place": "the second atomic layer of PtGe₂", "sort": "in place of Ge", "height_over_the_boundary_A": 1.7, "neighbours": "1 Pt at 2.39 Å and 3 Ge at 2.43 to 2.69 Å", "replaces_atom": 97, "counts_as_the_interface": true, "energy_eV": {"r2SCAN": 0.19}, "electron_barrier_shift_eV": {"r2SCAN": 0.0}}, {"relaxed_in": "r2SCAN", "place": "the third atomic layer of PtGe₂", "sort": "in place of Ge", "height_over_the_boundary_A": 2.5, "neighbours": "2 Pt at 2.50 to 2.65 Å and 2 Ge at 2.51 to 2.56 Å", "replaces_atom": 98, "counts_as_the_interface": true, "energy_eV": {"r2SCAN": 0.26}, "electron_barrier_shift_eV": {"r2SCAN": 0.0}}, {"relaxed_in": "r2SCAN", "place": "the third atomic layer of PtGe₂", "sort": "in place of Ge", "height_over_the_boundary_A": 2.5, "neighbours": "3 Pt at 2.50 to 2.59 Å and 1 Ge at 2.53 Å", "replaces_atom": 116, "counts_as_the_interface": true, "energy_eV": {"r2SCAN": 0.16}, "electron_barrier_shift_eV": {"r2SCAN": 0.0}}, {"relaxed_in": "r2SCAN", "place": "the interior of PtGe₂", "sort": "in place of Ge", "height_over_the_boundary_A": 7.1, "neighbours": "3 Ge at 2.48 to 2.81 Å and 3 Pt at 2.55 to 2.57 Å", "replaces_atom": 148, "counts_as_the_interface": false, "energy_eV": {"r2SCAN": 0.16, "HSE06": 0.19}}, {"relaxed_in": "r2SCAN", "place": "the interior of PtGe₂", "sort": "in place of Ge", "height_over_the_boundary_A": 8.8, "neighbours": "3 Ge at 2.47 to 2.81 Å and 3 Pt at 2.53 to 2.55 Å", "replaces_atom": 122, "counts_as_the_interface": false, "energy_eV": {"r2SCAN": 0.21}}], "change_in_an_electrons_potential_energy": {"about": "In r²SCAN, with the dopant on that lowest site: the median over the other atoms in slices of 4 Å, against the deep atoms of Ge.", "height_over_the_boundary_A": [-30, -26, -22, -18, -14, -10, -7, -2, 2, 6, 10, 14], "eV": [0.0, 0.0, 0.0, 0.0, 0.0, 0.01, 0.01, 0.02, 0.07, 0.0, 0.0, 0.0]}, "structures": {"about": "Cartesian positions in Å, both relaxed in r²SCAN. The doped one has the lowest site at the interface, and began from PET-MAD's relaxed structure. Atoms count from 1.", "cell": [[8.0261, 0.0, 0.0], [0.0, 8.0261, 0.0], [0.0, 0.0, 60.1303]], "boundary_z": 38.45, "held_atoms": [1, 2, 8, 9, 15, 16, 22, 23, 29, 30, 31, 32, 33, 34, 35, 36, 125, 126, 127, 134, 135, 136, 143, 144, 145, 152, 153, 154], "clean": ["Ge 4.003 6.323 7.824", "Ge 6.010 1.957 9.153", "Ge 6.010 3.968 10.569", "Ge 8.017 0.004 11.986", "Ge 8.018 2.011 13.406", "Ge 1.998 6.018 14.826", "Ge 1.999 -0.001 16.248", "Ge 4.003 2.310 7.824", "Ge 6.010 5.970 9.153", "Ge 6.010 7.981 10.569", "Ge 8.017 4.017 11.986", "Ge 8.018 6.024 13.405", "Ge 1.999 2.005 14.826", "Ge 1.999 4.012 16.247", "Ge 8.016 6.323 7.825", "Ge 1.997 1.957 9.153", "Ge 1.997 3.968 10.569", "Ge 4.004 0.004 11.986", "Ge 4.005 2.011 13.405", "Ge 6.012 6.018 14.826", "Ge 6.012 -0.001 16.247", "Ge 8.016 2.310 7.824", "Ge 1.997 5.970 9.153", "Ge 1.997 7.981 10.569", "Ge 4.004 4.017 11.986", "Ge 4.005 6.024 13.405", "Ge 6.012 2.005 14.826", "Ge 6.012 4.012 16.248", "H 4.003 7.830 7.563", "H 4.003 5.673 6.441", "H 4.003 1.660 6.441", "H 4.003 3.817 7.563", "H 8.016 7.830 7.564", "H 8.016 5.673 6.441", "H 8.016 3.816 7.563", "H 8.017 1.659 6.441", "Ge 4.006 4.012 17.669", "Ge 4.006 6.018 19.091", "Ge 6.013 2.006 20.512", "Ge 6.014 4.012 21.936", "Ge 8.018 -0.001 23.355", "Ge 8.020 2.005 24.779", "Ge 2.000 6.024 26.200", "Ge 2.003 0.000 27.632", "Ge 3.995 4.017 29.040", "Ge 4.006 -0.001 17.669", "Ge 4.007 2.005 19.090", "Ge 6.014 6.017 20.512", "Ge 6.014 8.024 21.931", "Ge 8.023 4.010 23.355", "Ge 8.023 6.018 24.774", "Ge 2.004 1.999 26.196", "Ge 2.003 4.009 27.607", "Ge 4.023 8.016 29.041", "Ge 8.019 4.012 17.669", "Ge 8.020 6.018 19.090", "Ge 2.001 2.004 20.512", "Ge 2.001 4.011 21.932", "Ge 4.010 8.024 23.355", "Ge 4.009 2.005 24.775", "Ge 6.018 6.012 26.196", "Ge 6.016 8.021 27.608", "Ge 0.011 4.006 29.042", "Ge 8.019 -0.001 17.669", "Ge 8.020 2.005 19.091", "Ge 2.000 6.019 20.512", "Ge 2.001 -0.001 21.936", "Ge 4.006 4.012 23.355", "Ge 4.008 6.018 24.779", "Ge 6.013 2.010 26.201", "Ge 6.017 4.014 27.632", "Ge 8.008 0.004 29.042", "Ge 4.001 6.016 30.476", "Ge 6.002 2.046 31.899", "Ge 6.015 4.030 33.393", "Ge 7.922 0.041 34.725", "Ge 7.917 2.011 36.277", "Ge 1.904 6.772 37.614", "Ge 4.019 2.004 30.447", "Ge 6.029 5.976 31.871", "Ge 6.016 8.010 33.214", "Ge 0.096 3.963 34.729", "Ge 0.066 6.020 36.062", "Ge 2.053 1.307 37.280", "Ge 0.003 6.018 30.451", "Ge 2.023 1.959 31.869", "Ge 2.007 3.989 33.218", "Ge 4.114 7.995 34.734", "Ge 4.075 2.026 36.078", "Ge 6.080 5.267 37.272", "Ge 8.019 2.005 30.477", "Ge 1.986 6.055 31.903", "Ge 2.006 0.015 33.395", "Ge 3.909 4.066 34.734", "Ge 3.943 6.041 36.274", "Ge 5.896 2.728 37.663", "Ge 5.584 7.928 40.185", "Ge 7.633 2.417 40.875", "Ge 6.511 7.632 42.515", "Pt 4.154 7.310 43.352", "Ge 7.845 0.924 44.115", "Pt 5.246 2.291 40.111", "Ge 2.864 1.926 39.508", "Ge 5.675 4.622 40.979", "Ge 4.546 1.680 42.499", "Pt 2.166 1.254 43.299", "Ge 5.877 2.928 44.156", "Pt 1.299 6.274 40.043", "Ge 6.926 6.067 39.400", "Ge 1.355 0.619 40.957", "Ge 0.546 5.702 42.398", "Pt 6.250 5.265 43.320", "Ge 1.812 6.915 44.137", "Pt 3.283 4.283 40.315", "Ge 0.987 3.880 39.406", "Ge 3.584 6.655 40.967", "Ge 2.578 3.647 42.576", "Pt 0.229 3.292 43.246", "Ge 3.901 4.961 44.173", "Pt 7.234 0.247 46.475", "Ge 4.868 7.942 45.663", "Ge 7.607 2.618 47.276", "Ge 6.561 7.590 48.795", "Pt 4.212 7.254 49.643", "Pt 7.261 0.266 52.797", "Ge 4.893 7.931 51.963", "Ge 7.622 2.634 53.630", "Ge 7.859 0.872 50.472", "Pt 5.230 2.279 46.491", "Ge 2.861 1.900 45.641", "Ge 5.596 4.633 47.301", "Ge 4.549 1.578 48.802", "Pt 2.193 1.231 49.644", "Pt 5.254 2.273 52.797", "Ge 2.886 1.911 51.963", "Ge 5.615 4.641 53.630", "Ge 5.859 2.873 50.474", "Pt 1.227 6.264 46.484", "Ge 6.880 5.918 45.653", "Ge 1.577 0.608 47.290", "Ge 0.536 5.592 48.798", "Pt 6.218 5.232 49.651", "Pt 1.241 6.286 52.797", "Ge 6.899 5.925 51.963", "Ge 1.603 0.627 53.630", "Ge 1.846 6.888 50.472", "Pt 3.221 4.264 46.480", "Ge 0.853 3.920 45.619", "Ge 3.590 6.634 47.294", "Ge 2.548 3.578 48.794", "Pt 0.204 3.241 49.634", "Pt 3.248 4.279 52.797", "Ge 0.880 3.918 51.963", "Ge 3.609 6.647 53.630", "Ge 3.846 4.886 50.470"], "doped": ["Ge 4.003 6.323 7.815", "Ge 6.010 1.957 9.144", "Ge 6.011 3.967 10.559", "Ge 8.018 0.002 11.976", "Ge 8.019 2.008 13.395", "Ge 2.000 6.015 14.816", "Ge 2.001 -0.005 16.237", "Ge 4.003 2.310 7.815", "Ge 6.010 5.970 9.144", "Ge 6.011 7.980 10.559", "Ge 8.018 4.015 11.976", "Ge 8.019 6.021 13.395", "Ge 2.000 2.001 14.816", "Ge 2.001 4.008 16.236", "Ge 8.016 6.323 7.816", "Ge 1.997 1.957 9.144", "Ge 1.998 3.967 10.559", "Ge 4.005 0.002 11.976", "Ge 4.006 2.008 13.395", "Ge 6.013 6.014 14.816", "Ge 6.014 -0.006 16.237", "Ge 8.016 2.310 7.815", "Ge 1.997 5.970 9.144", "Ge 1.998 7.980 10.559", "Ge 4.005 4.015 11.976", "Ge 4.006 6.021 13.395", "Ge 6.013 2.002 14.816", "Ge 6.014 4.008 16.237", "H 4.003 7.830 7.554", "H 4.003 5.673 6.432", "H 4.003 1.660 6.432", "H 4.003 3.817 7.554", "H 8.016 7.830 7.555", "H 8.016 5.673 6.432", "H 8.016 3.816 7.554", "H 8.017 1.659 6.432", "Ge 4.007 4.007 17.658", "Ge 4.008 6.013 19.080", "Ge 6.015 1.999 20.501", "Ge 6.016 4.005 21.924", "Ge 8.020 -0.008 23.343", "Ge 8.022 1.996 24.767", "Ge 2.002 6.015 26.187", "Ge 2.005 -0.009 27.619", "Ge 3.997 4.007 29.028", "Ge 4.008 -0.007 17.658", "Ge 4.009 2.000 19.079", "Ge 6.015 6.011 20.500", "Ge 6.016 8.017 21.920", "Ge 8.025 4.003 23.343", "Ge 8.025 6.010 24.762", "Ge 2.006 1.990 26.183", "Ge 2.005 3.999 27.593", "Ge 4.025 8.006 29.029", "Ge 8.021 4.006 17.658", "Ge 8.022 6.013 19.079", "Ge 2.003 1.998 20.500", "Ge 2.003 4.004 21.920", "Ge 4.012 8.016 23.343", "Ge 4.012 1.996 24.763", "Ge 6.020 6.003 26.184", "Ge 6.018 8.011 27.596", "Ge 0.014 3.994 29.028", "Ge 8.020 -0.006 17.658", "Ge 8.021 2.000 19.080", "Ge 2.002 6.012 20.501", "Ge 2.003 -0.008 21.924", "Ge 4.008 4.005 23.343", "Ge 4.010 6.010 24.767", "Ge 6.015 2.001 26.189", "Ge 6.018 4.004 27.620", "Ge 8.011 -0.006 29.030", "Ge 4.002 6.005 30.465", "Ge 6.005 2.034 31.887", "Ge 6.017 4.018 33.381", "Ge 7.922 0.028 34.716", "Ge 7.921 1.999 36.269", "Ge 1.906 6.765 37.612", "Ge 4.022 1.994 30.435", "Ge 6.034 5.962 31.855", "Ge 6.022 7.994 33.198", "Ge 0.097 3.950 34.719", "Ge 0.068 6.008 36.053", "Ge 2.056 1.293 37.263", "Ge 0.007 6.006 30.437", "Ge 2.025 1.947 31.858", "Ge 2.010 3.975 33.208", "Ge 4.122 7.975 34.717", "Ge 4.075 2.001 36.060", "Ge 6.081 5.252 37.265", "Ge 8.021 1.994 30.464", "Ge 1.988 6.042 31.893", "Ge 2.009 0.002 33.385", "Ge 3.913 4.050 34.724", "Ge 3.944 6.027 36.265", "Ge 5.889 2.713 37.655", "Ge 5.589 7.927 40.177", "Ge 7.586 2.372 40.870", "Ge 6.509 7.632 42.513", "Pt 4.153 7.317 43.351", "Ge 7.840 0.927 44.116", "Pt 5.207 2.281 40.101", "Ge 2.795 1.982 39.476", "Ge 5.678 4.630 40.967", "Ge 4.527 1.688 42.488", "Pt 2.156 1.255 43.308", "Ge 5.874 2.927 44.147", "Pt 1.308 6.317 40.043", "Ge 6.941 6.063 39.386", "Ge 1.361 0.642 40.965", "Ge 0.552 5.713 42.389", "Pt 6.253 5.261 43.315", "Ge 1.811 6.916 44.138", "Pt 3.307 4.297 40.297", "Ga 0.925 3.928 39.541", "Ge 3.585 6.656 40.961", "Ge 2.577 3.657 42.554", "Pt 0.226 3.289 43.225", "Ge 3.898 4.966 44.164", "Pt 7.232 0.255 46.475", "Ge 4.867 7.946 45.664", "Ge 7.613 2.627 47.267", "Ge 6.564 7.595 48.796", "Pt 4.215 7.259 49.638", "Pt 7.261 0.266 52.797", "Ge 4.893 7.931 51.963", "Ge 7.622 2.634 53.630", "Ge 7.859 0.876 50.474", "Pt 5.237 2.286 46.492", "Ge 2.863 1.899 45.643", "Ge 5.591 4.643 47.298", "Ge 4.551 1.585 48.803", "Pt 2.194 1.225 49.646", "Pt 5.254 2.273 52.797", "Ge 2.887 1.912 51.963", "Ge 5.616 4.641 53.630", "Ge 5.860 2.876 50.475", "Pt 1.223 6.266 46.483", "Ge 6.879 5.923 45.648", "Ge 1.577 0.608 47.292", "Ge 0.534 5.591 48.796", "Pt 6.212 5.239 49.650", "Pt 1.241 6.286 52.797", "Ge 6.900 5.925 51.963", "Ge 1.603 0.628 53.630", "Ge 1.847 6.883 50.471", "Pt 3.219 4.262 46.472", "Ge 0.857 3.925 45.597", "Ge 3.587 6.635 47.290", "Ge 2.549 3.575 48.790", "Pt 0.203 3.244 49.630", "Pt 3.248 4.279 52.797", "Ge 0.880 3.918 51.963", "Ge 3.609 6.647 53.630", "Ge 3.842 4.888 50.469"]}, "notes_on_the_results": {"warnings": ["In r²SCAN the Fermi level of the clean and doped cells lies at or past a band edge of Ge. Carriers then limit the shift, which depends on the method's gap and the slab's thickness.", "In HSE06 the Fermi level of the clean and doped cells lies at or past a band edge of Ge. Carriers then limit the shift, which depends on the method's gap and the slab's thickness.", "In r²SCAN the fit leaves PtGe₂ under a mean pressure of 4.5 GPa, which can move a misfitting dopant's energy there by tenths of an eV from a relaxed film's."]}, "run_times": ["r²SCAN relaxation in our DFT code, 27 runs (155 to 156 atoms): 404 to 1,439 s each on 16 vCPUs (AMD EPYC).", "search of the dopant's sites with the learned potential PET-MAD (155 atoms): 547 s on 16 vCPUs (AMD EPYC).", "r²SCAN single point in our DFT code, 12 runs (2 to 155 atoms): 5 to 143 s each on 16 vCPUs (AMD EPYC).", "r²SCAN single point in our DFT code, 18 runs (155 to 310 atoms): 184 to 1,068 s each on 32 vCPUs (AMD EPYC).", "HSE06 single point in our DFT code, 10 runs (155 atoms): 277 to 560 s each on 32 vCPUs (AMD EPYC).", "r²SCAN relaxation in our DFT code, 4 runs (310 atoms): 639 to 874 s each on 32 vCPUs (AMD EPYC).", "r²SCAN band edges of a bulk crystal in our DFT code, 2 runs (2 atoms): 6 to 7 s each on 16 vCPUs (AMD EPYC).", "HSE06 band edges of a bulk crystal in our DFT code (2 atoms): 9 s on 16 vCPUs (AMD EPYC)."]}